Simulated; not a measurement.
{"formula": "Ti2FePd9", "space_group": "P4/mmm", "property": "altermagnetism and spin splitting", "method": {"name": "r²SCAN", "program": "dft", "known_error": "Its classing of a given order agreed with a second analysis for all 137 antiferromagnets in our tests, so it is as sure as the calculated order and structure."}, "notes": ["In the calculated order, spins are opposed in half of the Fe–Fe pairs at 3.88 Å and in all at 5.49 Å. The real crystal's pattern can be another.", "The remaining notes are on the crystal's structure and ground state.", "r²SCAN can give a metal moments that are too large, or that the real one lacks, and can choose the wrong order."], "structure": {"cell": {"a": 3.882, "c": 11.663}, "sites": [["Ti", "2g", 0, 0, 0.3292], ["Fe", "1a", 0, 0, 0], ["Pd", "1c", 0.5, 0.5, 0], ["Pd", "2e", 0, 0.5, 0.5], ["Pd", "2h", 0.5, 0.5, 0.334], ["Pd", "4i", 0, 0.5, 0.1678]], "relaxed_in": "r²SCAN", "starting_structure": "a calculated one from the Alexandria database"}, "values": {"is_altermagnet": false, "largest_spin_moment_within_a_sphere_μB": 3.64}, "ground_state": {"method": "r²SCAN", "program": "dft", "energy_above_hull_meV_per_atom": 0, "magnetic_order": "antiferromagnetic"}, "notes_on_the_results": {"notes": ["It isn't an altermagnet, since a translation takes one spin's atoms to the other's, which makes the two spins' bands the same at every k-point. None of the orders that were searched is one."]}}